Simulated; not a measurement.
{"material": "amorphous InGaZnO₄", "defect": "interstitial H", "method": "These results are calculated by density functional theory, in the hybrid HSE06 unless a key names another functional. The film is modelled by 6 periodic cells, with no surface, which were chosen from 8 for a low energy and a wide gap. First the learned potential PET-MAD-S 1.6 quenched them from the melt at about 60 K/ps, with springs to keep hot anions from pairing. r²SCAN then aged each by keeping whichever of over 100 local disturbances lowered it, and r²SCAN+rVV10 relaxed it to zero stress. Plain r²SCAN then relaxed its atoms once more. Each site is a random hollow of a cell. The film only relaxes about the defect, and isn't melted or annealed with it, so an impurity that was there during growth may be bonded otherwise. The search can move the defect by a bond or more, and to another place at each charge. Our plane-wave PAW DFT code relaxed each charge at fixed volume and spin, first in r²SCAN (500 eV) from distorted starts and from the neighbouring charges' structures, and then in HSE06 (450 eV) from the best of those, at the k-point (¼, ¼, ¼), with Γ too for the band edges. Spin–orbit coupling and zero-point motion are left out. Charged cells have Kumagai and Oba's correction, and vertical levels that of Gake et al., both in our own code, with the film's dielectric constants from perturbation theory in r²SCAN, at Γ in one to three of its cells.", "known_error": "In our tests, mostly on vacancies, H and main-group guests in oxides and nitrides, a site's thermodynamic level in HSE06 moved by 0.05 eV in VASP at the same structures (root mean square), by 0.2 in a cell four times as large, and by 0.2 with 60% more starts, which moved a mean of six sites by 0.1. Most hardly moved, and a few by 1 eV or more. Those starts moved HSE06's vertical levels by 0.4 eV, and formation energies in both HSE06 and r²SCAN by 0.2, apart from two sites in Si₃N₄. Where we compared them, HSE06's gaps of such cells lay from about 1.5 eV under measured ones (SiO₂ and AlN) to about 1 over (Nb₂O₅), so whether a level near an edge is in a real film's gap isn't settled.", "check_against_measurements": "In HSE06, eleven vertical levels in amorphous oxides were 0.9 eV from measured absorption, photoemission and detrapping energies (root mean square), which misses our bar of 0.6, though an absorption also has the attraction that these leave out. The error in a change was 1.2 eV, against 2.1 for predicting none. HSE06's thermodynamic levels in two silicate glasses failed against redox potentials in melts: under 80% of pairs were in order, and changes were worse than predicting none. A melt compensates each charge and these cells don't, and the errors follow the defect's charge, by about 1 eV for each unit.", "definitions": "A level is the Fermi level at which two relaxed charges are equal in energy, whatever barrier lies between them. A vertical level keeps the atoms of its first charge, and has no attraction between electron and hole. Each method's edges are its own highest filled and lowest empty levels of the same cell with nothing added. They can be tail states, and they and the film's own traps can lie on the miscoordinated atoms that a fast quench leaves. U is the level at which a charge gains an electron less that at which it loses one. It is given only at sites where every carrier is on or beside the defect, so its mean needn't be the difference of the mean levels. A carrier counts as spread if under about half of it lies in a sphere of 15 atoms' volume. So small a cell can't hold a shallow, hydrogen-like state. A state with no unpaired electron is spin-restricted. Each method has its own state of each charge, which is the lowest that it found, except that one with a spread carrier has to be 0.7 eV lower to count, and one with a carrier trapped elsewhere 0.5 eV. Charges that weren't tried can be lower, as the film itself can trap further carriers. A bond is any contact within 0.45 Å of the covalent radii's sum that no third atom bridges at over 80°. Formation energies have the Fermi level at the method's own valence edge, and exchange atoms with H₂ molecules. They leave out what the glass itself gained, where undoing the defect shows a gain. An atom's spin or share is that in its Voronoi cell.", "charges_tried": ["+1", "0", "−1"], "site": "9 of 12", "place_angstrom": [5.05, 6.5, 2.41], "the_host_cells_atoms_by_number_of_bonds_in_r2scan": {"Ga": {"4": 9, "5": 6}, "In": {"5": 5, "6": 10}, "O": {"3": 24, "4": 36}, "Zn": {"4": 10, "5": 5}}, "structure_before_relaxing_made_from_the_r2scan_host": {"lattice_angstrom": [[11.193, -0.262, -0.136], [-0.263, 10.803, -0.078], [-0.131, -0.079, 10.673]], "positions_angstrom": {"Ga1": [0.13, 7.38, 0.63], "Ga2": [2.57, 9.74, 6.59], "Ga3": [3.86, 1.04, 4.49], "Ga4": [5.54, 6.13, 0.78], "Ga5": [6.96, 1.76, 7.5], "Ga6": [9.32, 9.32, 11.38], "Ga7": [7.17, 3.53, 2.09], "Ga8": [4.3, 9.15, 3.38], "Ga9": [9.48, 0.46, 6.67], "Ga10": [1.56, 3.1, 3.45], "Ga11": [9.74, 8.74, 3.86], "Ga12": [3.21, 8.13, 0.65], "Ga13": [6.94, 7.1, 3.56], "Ga14": [5.36, 2.3, 10.32], "Ga15": [8.97, 8.47, 6.85], "In16": [2.09, 1.77, 6.79], "In17": [7.76, 2.2, 4.61], "In18": [4.68, 3.79, 7.03], "In19": [1.55, 6.71, 3.29], "In20": [4.29, 6.9, 5.77], "In21": [10.52, 3.91, 1.05], "In22": [4.56, 4.21, 3.6], "In23": [0.8, 10.43, 9.0], "In24": [10.08, 5.67, 8.34], "In25": [3.47, 1.12, 1.37], "In26": [7.38, 5.16, 6.05], "In27": [1.71, 4.87, 6.41], "In28": [4.36, 10.01, 8.98], "In29": [6.05, 9.75, 5.97], "In30": [10.47, 2.58, 8.89], "O31": [6.67, 5.79, 10.16], "O32": [5.87, 8.57, 9.52], "O33": [6.16, 5.68, 4.44], "O34": [0.9, 1.2, 2.87], "O35": [2.98, 0.22, 8.07], "O36": [9.38, 7.53, 10.98], "O37": [10.04, 7.03, 6.79], "O38": [8.85, 4.21, 4.88], "O39": [2.71, 8.86, 9.72], "O40": [5.22, -0.16, 4.45], "O41": [5.42, 5.82, 7.2], "O42": [2.51, 4.77, 2.8], "O43": [8.6, 4.72, 1.95], "O44": [3.66, 4.84, 5.39], "O45": [9.15, 9.92, 8.02], "O46": [8.77, 7.16, 3.83], "O47": [5.62, 4.69, 1.85], "O48": [3.22, 7.77, 4.12], "O49": [0.42, 6.83, 9.6], "O50": [-0.2, 3.56, 3.12], "O51": [3.35, 2.34, 3.22], "O52": [8.77, 1.85, 7.92], "O53": [-0.13, 6.12, 1.99], "O54": [9.45, 4.27, 9.84], "O55": [0.45, 5.91, 4.91], "O56": [8.03, 5.49, 7.95], "O57": [7.86, 10.2, 0.2], "O58": [9.86, 1.55, 5.19], "O59": [4.2, 8.91, 6.79], "O60": [9.37, 9.59, 5.44], "O61": [5.9, 2.95, 8.68], "O62": [3.92, 3.08, 0.32], "O63": [7.15, 2.77, 0.35], "O64": [11.04, 4.04, 7.35], "O65": [5.83, 8.32, 4.36], "O66": [7.58, 0.6, 5.98], "O67": [0.3, 1.29, 7.91], "O68": [6.65, 3.17, 6.26], "O69": [9.58, 9.92, 2.47], "O70": [3.78, 6.37, 0.36], "O71": [10.19, 1.86, 0.18], "O72": [6.25, 0.13, 8.1], "O73": [2.97, 10.47, 2.74], "O74": [1.63, 8.0, 1.54], "O75": [8.46, 1.89, 2.61], "O76": [1.28, 3.08, 5.32], "O77": [-0.26, 9.97, 10.75], "O78": [1.03, 9.05, 7.35], "O79": [1.89, 1.07, 10.51], "O80": [2.33, 6.77, 6.89], "O81": [4.07, 2.02, 6.03], "O82": [2.71, 3.54, 7.93], "O83": [0.37, 8.59, 4.12], "O84": [4.63, 8.82, 1.57], "O85": [7.16, 8.22, 7.02], "O86": [6.14, 2.79, 3.45], "O87": [6.78, 7.31, 1.72], "O88": [5.08, 0.62, 0.07], "O89": [1.14, 3.99, 0.0], "O90": [2.34, 0.1, 5.33], "Zn91": [9.83, 5.36, 3.58], "Zn92": [2.28, 2.82, 9.67], "Zn93": [7.39, 9.79, 8.87], "Zn94": [10.49, 3.36, 5.53], "Zn95": [0.44, 1.03, 1.0], "Zn96": [2.74, 4.76, 0.84], "Zn97": [8.29, 6.26, 0.84], "Zn98": [6.44, 6.92, 8.48], "Zn99": [6.34, 9.05, 0.74], "Zn100": [7.48, 4.16, 9.4], "Zn101": [1.2, 10.24, 3.52], "Zn102": [8.39, 1.27, 0.77], "Zn103": [10.22, 1.29, 3.25], "Zn104": [0.48, 7.66, 5.94], "Zn105": [1.86, 7.53, 8.55], "H106": [5.05, 6.5, 2.41]}}, "gap_in_hse06_ev": 2.7, "gap_in_r2scan_ev": 1.5, "levels": [{"charges": "+1/0", "above_valence_edge_in_hse06_ev": null, "below_conduction_edge_in_hse06_ev": null, "notes_on_hse06": ["Here there is no value, as a carrier is spread over the cell at charge 0."]}, {"charges": "0/−1", "above_valence_edge_in_hse06_ev": null, "below_conduction_edge_in_hse06_ev": null, "notes_on_hse06": ["Here there is no value, as a carrier is spread over the cell at charge 0."]}, {"charges": "+1/−1", "above_valence_edge_in_hse06_ev": 3.61, "below_conduction_edge_in_hse06_ev": -0.91, "notes_on_hse06": ["Here it lies above the conduction edge, so charge −1 is at best metastable."]}], "vertical_levels": [{"from_charge": "−1", "to_charge": "0", "above_valence_edge_in_hse06_ev": 0.29, "below_conduction_edge_in_hse06_ev": 2.41}], "states_in_hse06": [{"charge": "+1", "unpaired_electrons": 0, "carriers": "on or beside the defect", "lowest_of_the_charges_tried_at_fermi_levels": "throughout the gap", "formation_energy_in_hse06_ev": -3.0, "formation_energy_in_r2scan_ev": -2.1, "correction_included_in_hse06_ev": 0.11, "bonds_of_the_added_H": "O at 1.01 Å", "unpaired_electrons_tried_in_either_method": [0], "starts": {"HSE06": 1, "r²SCAN": 31}, "largest_force_ev_per_angstrom": 0.01, "relaxed_positions_of_atoms_that_moved_over_0.15_angstrom": {"Ga1": [0.06, 7.17, 0.66], "Ga3": [3.96, 1.21, 4.63], "Ga4": [5.36, 6.22, 0.62], "Ga7": [7.03, 3.52, 1.96], "Ga9": [9.27, 0.42, 6.59], "Ga12": [2.88, 8.78, 0.92], "Ga14": [5.62, 1.8, 10.07], "In19": [1.49, 6.73, 3.46], "In20": [4.14, 6.89, 5.96], "In22": [4.54, 4.36, 3.61], "In23": [0.96, 10.36, 9.03], "In29": [6.09, 9.66, 5.69], "O40": [5.06, -0.16, 4.25], "O43": [8.47, 4.67, 1.85], "O45": [8.97, 9.95, 7.93], "O47": [5.38, 4.67, 1.66], "O49": [0.47, 6.66, 9.66], "O53": [-0.23, 6.02, 2.1], "O55": [0.59, 6.0, 5.15], "O60": [9.19, 9.59, 5.37], "O62": [4.25, 2.87, 0.21], "O63": [7.16, 2.58, 0.35], "O65": [6.03, 8.54, 3.99], "O66": [7.34, 0.63, 6.03], "O67": [0.46, 1.32, 8.11], "O70": [3.67, 6.24, -0.09], "O72": [6.25, 0.53, 8.64], "O73": [2.75, 10.1, 2.28], "O74": [1.67, 7.57, 1.5], "O78": [1.07, 9.21, 7.22], "O80": [2.45, 6.69, 7.26], "O81": [4.15, 2.05, 6.2], "O84": [4.57, 8.45, 1.55], "O85": [7.08, 8.12, 6.78], "O88": [5.09, 0.31, 0.24], "O89": [1.17, 3.98, 0.22], "Zn91": [9.65, 5.33, 3.47], "Zn92": [2.32, 2.93, 9.83], "Zn93": [7.39, 9.98, 8.99], "Zn96": [2.4, 5.24, 0.95], "Zn102": [8.44, 1.19, 0.9], "Zn104": [0.52, 7.72, 6.14], "Zn105": [2.36, 6.98, 9.14], "H106": [4.64, 3.64, 0.72]}}, {"charge": "0", "unpaired_electrons": 1, "carriers": "some spread over the cell", "bonds_of_the_added_H": "O at 1.01 Å", "atoms_with_most_spin": [{"atom": "In25", "spin": 0.03, "from_the_added_atom_angstrom": 2.8, "bonds": "O at 2.09, O at 2.11, O at 2.14, O at 2.15, O at 2.23 Å"}], "other_minima": [{"uncorrected_energy_over_this_in_hse06_ev": 0.79, "unpaired_electrons": 1}], "unpaired_electrons_tried_in_either_method": [1], "starts": {"HSE06": 4, "r²SCAN": 29}, "largest_force_ev_per_angstrom": 0.03, "relaxed_positions_of_atoms_that_moved_over_0.15_angstrom": {"Ga1": [0.05, 7.17, 0.66], "Ga3": [3.96, 1.21, 4.63], "Ga4": [5.35, 6.23, 0.62], "Ga7": [7.01, 3.53, 1.96], "Ga9": [9.29, 0.43, 6.6], "Ga12": [2.88, 8.78, 0.91], "Ga13": [6.96, 7.11, 3.41], "Ga14": [5.62, 1.8, 10.07], "In19": [1.5, 6.74, 3.46], "In20": [4.14, 6.89, 5.96], "In22": [4.53, 4.37, 3.61], "In23": [0.95, 10.36, 9.02], "In29": [6.1, 9.66, 5.68], "O40": [5.05, -0.15, 4.24], "O43": [8.46, 4.67, 1.86], "O45": [8.97, 9.93, 7.93], "O47": [5.38, 4.68, 1.65], "O49": [0.47, 6.66, 9.65], "O53": [-0.23, 6.03, 2.1], "O55": [0.57, 5.99, 5.14], "O59": [4.3, 9.01, 6.73], "O60": [9.2, 9.59, 5.38], "O62": [4.24, 2.87, 0.21], "O63": [7.15, 2.58, 0.36], "O65": [6.07, 8.59, 3.93], "O66": [7.35, 0.63, 6.03], "O67": [0.42, 1.3, 8.08], "O70": [3.66, 6.23, -0.11], "O72": [6.25, 0.54, 8.65], "O73": [2.75, 10.09, 2.28], "O74": [1.68, 7.55, 1.49], "O78": [1.06, 9.21, 7.21], "O80": [2.43, 6.7, 7.24], "O81": [4.15, 2.04, 6.2], "O84": [4.57, 8.43, 1.53], "O85": [7.08, 8.08, 6.74], "O86": [6.08, 2.93, 3.44], "O87": [6.75, 7.24, 1.58], "O88": [5.09, 0.31, 0.24], "O89": [1.16, 3.98, 0.22], "O90": [2.44, 0.2, 5.26], "Zn91": [9.66, 5.34, 3.48], "Zn92": [2.32, 2.94, 9.83], "Zn93": [7.4, 9.99, 9.0], "Zn96": [2.39, 5.25, 0.94], "Zn97": [8.21, 6.23, 0.71], "Zn102": [8.44, 1.19, 0.9], "Zn104": [0.53, 7.71, 6.14], "Zn105": [2.36, 6.98, 9.13], "H106": [4.64, 3.65, 0.71]}}, {"charge": "−1", "unpaired_electrons": 0, "formation_energy_in_hse06_ev": 4.23, "correction_included_in_hse06_ev": 0.11, "bonds_of_the_added_H": "Ga at 1.92, In at 1.94 Å", "other_minima": [{"uncorrected_energy_over_this_in_hse06_ev": -0.64, "unpaired_electrons": 0, "carriers": "some spread over the cell"}], "unpaired_electrons_tried_in_either_method": [0], "starts": {"HSE06": 2, "r²SCAN": 21}, "largest_force_ev_per_angstrom": 0.02, "relaxed_positions_of_atoms_that_moved_over_0.15_angstrom": {"Ga3": [4.66, 1.59, 4.35], "Ga4": [5.47, 6.05, 1.0], "Ga7": [7.22, 3.37, 2.09], "In16": [2.2, 1.73, 6.65], "In17": [7.86, 2.32, 4.72], "In22": [4.57, 4.53, 3.46], "O33": [6.38, 5.6, 4.39], "O47": [5.7, 4.36, 1.7], "O48": [3.08, 7.9, 4.26], "O65": [5.72, 8.27, 4.45], "O68": [6.76, 3.24, 6.35], "O70": [3.8, 6.31, 0.22], "O73": [2.85, 10.24, 2.46], "O74": [1.67, 7.8, 1.51], "O80": [2.43, 6.71, 7.02], "O81": [4.25, 2.04, 6.05], "O86": [6.04, 2.74, 3.68], "H106": [4.55, 6.3, 2.66]}}]}